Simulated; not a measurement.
{"formula": "TiTa3Al2C2", "space_group": "P3m1", "property": "electric field gradients and quadrupole couplings", "method": {"name": "r²SCAN", "program": "dft", "known_error": "In our tests on 74 crystals, 83 quadrupole couplings of various elements lay typically 10% from the measured ones, and within 25% four times in five, though small ones can be far off."}, "notes": ["The gradients are for atoms at rest. Vzz is the tensor's principal value of largest size. A coupling is the size of eQVzz/h, for the isotope's tabulated quadrupole moment Q (Stone, IAEA, INDC(NDS)-0833, 2021). A site's number counts its element's sites in the structure's order.", "Spin–orbit coupling is left out, which can move the gradients at and beside Ta. In our tests it moved some heavy elements' by next to nothing, and Bi's in Bi₂Se₃ by over half."], "structure": {"cell": {"a": 3.065, "c": 13.911}, "sites": [["Ti", "1a", 0, 0, 0], ["Ta", "1a", 0, 0, 0.3229], ["Ta", "1b", "1/3", "2/3", 0.5037], ["Ta", "1b", "1/3", "2/3", 0.8257], ["Al", "1a", 0, 0, 0.6647], ["Al", "1b", "1/3", "2/3", 0.1609], ["C", "1c", "2/3", "1/3", 0.4131], ["C", "1c", "2/3", "1/3", 0.9174]], "relaxed_in": "r²SCAN", "starting_structure": "a calculated one from the Open Quantum Materials Database"}, "values": {"sites": {"Ti": {"Vzz_1e21_V_per_m2": 2.18, "asymmetry": 0.0, "isotope": "49Ti", "quadrupole_coupling_size_MHz": 13.0, "highest_NQR_line_MHz": 2.78}, "Ta1": {"Vzz_1e21_V_per_m2": 10.1, "asymmetry": 0.0, "isotope": "181Ta", "quadrupole_coupling_size_MHz": 771, "highest_NQR_line_MHz": 165}, "Ta2": {"Vzz_1e21_V_per_m2": 12.3, "asymmetry": 0.0, "isotope": "181Ta", "quadrupole_coupling_size_MHz": 946, "highest_NQR_line_MHz": 203}, "Ta3": {"Vzz_1e21_V_per_m2": 12.6, "asymmetry": 0.0, "isotope": "181Ta", "quadrupole_coupling_size_MHz": 969, "highest_NQR_line_MHz": 208}, "Al1": {"Vzz_1e21_V_per_m2": -3.92, "asymmetry": 0.0, "Vzz_axis": "along c", "isotope": "27Al", "quadrupole_coupling_size_MHz": 13.9, "highest_NQR_line_MHz": 4.17}, "Al2": {"Vzz_1e21_V_per_m2": -4.06, "asymmetry": 0.0, "Vzz_axis": "along c", "isotope": "27Al", "quadrupole_coupling_size_MHz": 14.4, "highest_NQR_line_MHz": 4.32}, "C1": {"Vzz_1e21_V_per_m2": 0.25, "asymmetry": 0.0}, "C2": {"Vzz_1e21_V_per_m2": 0.2, "asymmetry": 0.0}}}, "ground_state": {"method": "r²SCAN", "program": "dft", "energy_above_hull_meV_per_atom": 9, "magnetic_order": "none"}, "notes_on_the_results": {"notes": ["By Löwdin's projections, Al1's p orbital along the axis of Vzz holds 0.98 electrons, and the two across it 0.68 each on average; Al2's p orbital along the axis of Vzz holds 1.01 electrons, and the two across it 0.68 each on average. These counts move charge from anions to cations, so they compare only between sites with like neighbours, and to about 0.03 electron. In our tests such counts followed large changes of a gradient, but not always those of about 10%.", "At Ti, Ta1, Ta2, Ta3, C1 and C2, a coarser mesh of k-points may change the gradient by up to a quarter, or by 0.04 × 10²¹ V/m² where it is small."]}, "run_times": {"this_property": ["r²SCAN single point with electric field gradients (8 atoms, 4,374 k-points): 17 s on 16 vCPUs (AMD EPYC).", "r²SCAN single point with electric field gradients (8 atoms, 1,764 k-points): 34 s on 4 vCPUs (AMD EPYC).", "r²SCAN single point (8 atoms, 972 k-points): 23 s on 4 vCPUs (AMD EPYC).", "Together these used 8.3 vCPU-minutes."]}}